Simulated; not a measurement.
{"formula": "NaAlGe", "space_group": "P4/nmm", "property": "sound speeds, the Debye temperature, and rough estimates of the thermal conductivity", "method": {"name": "Christoffel's equation for sound, starting from the crystal as relaxed in vdW-DF-cx", "program": "VASP 6.6.1", "run_in": "vdW-DF-cx", "by_quantity": ["Debye temperature, longitudinal speed of sound, transverse speed of sound: vdW-DF-cx, from the elastic constants"], "in_general": "The elastic constants, from strained cells in the ground state's own method, give the speeds and the Debye temperature. Cahill's model gives the conductivity of a glass, and Slack's formula a rough one for the crystal, with no scattering calculated and the anharmonicity guessed from Poisson's ratio. In our test on 51 measured crystals, with r²SCAN's elastic constants, Slack's was typically off by a factor of 2.6, either way. The ground state's own program gives the stresses. Our own scripts fit the elastic constants to them, and apply the published formulas."}, "structure": {"origin_choice": 2, "cell": {"a": 4.158, "c": 7.393}, "sites": [["Na", "2c", 0.25, 0.25, 0.3614], ["Al", "2a", 0.75, 0.25, 0], ["Ge", "2c", 0.25, 0.25, 0.7855]], "relaxed_in": "vdW-DF-cx", "starting_structure": "a measured one from the Crystallography Open Database"}, "values": {"longitudinal_sound_speed_of_a_polycrystal_in_km/s": 4.64, "shear_sound_speed_of_a_polycrystal_in_km/s": 2.69, "Debye_mean_of_the_sound_speeds_in_km/s": 2.97, "highest_sound_speed_in_any_direction_in_km/s": 5.11, "lowest_sound_speed_in_any_direction_in_km/s": 2.41, "acoustic_impedance_of_a_polycrystal_in_MRayl": 14.8, "Debye_temperature_from_the_elastic_constants_in_K": 319, "least_lattice_thermal_conductivity_at_300_K_by_Cahill's_model_in_W/(m_K)": 0.68, "lattice_thermal_conductivity_at_300_K_by_Slack's_formula_in_W/(m_K)": null}, "notes_on_the_results": {"notes": ["Sound, from the elastic constants by VASP's vdW-DF-cx: in a polycrystal 4.64 km/s lengthwise and 2.69 in shear, from a bulk modulus of 38.0 GPa, a shear modulus of 23.0 GPa and a density of 3.18 g/cm³. Its acoustic impedance is 14.8 MRayl.", "The three waves' speeds in km/s are 5.11, 2.57 and 2.41 along a; 4.44, 2.57 and 2.57 along c. Over all directions they range from 2.41 to 5.11.", "Debye temperature: 319 K, from a mean speed of 2.97 km/s, which is over the single crystal's directions and weights the slowest waves most.", "Cahill's model gives 0.68 W/(m K) at 300 K for the conductivity that its lattice would have as a glass, which is roughly the least that it could have.", "In vdW-DF-cx it is a metal, whose electrons carry and scatter heat, so Slack's estimate is left out."]}, "run_times": {"this_calculation": ["The learned potential PET-OMat, finite-difference Hessian to precondition DFT's relaxation, 4 runs (6 atoms): 8 to 9 s each on 4 vCPUs (Intel Xeon), summing to 35 s.", "VASP, vdW-DF-cx relaxation in a fixed cell for the elastic constants, 4 runs (6 atoms, 2,304 k-points): from 4.3 min (2 steps) to 12 min (4 steps) on 16 vCPUs, summing to 31 min.", "Together these used 8.2 vCPU-hours."]}}